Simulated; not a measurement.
{"material": "amorphous SiO₂/largely crystalline HfO₂ with an oxide layer of 50% Gd and 50% Sm", "family": "dipole layers between amorphous silica and largely crystalline hafnia", "design": {"dopant": "Sm", "codopant": "Gd", "share": 50}, "added_cations_1e14_per_cm2": {"Gd": 3.63, "Sm": 3.63}, "method": "Learned potentials made this structure. NEP89 quenched the two films, and PET-MAD relaxed them, and then, with every mass set to 25 u, melted the middle of the stack at 5000 K, held it at 3200 K for 4.5 ps, cooled it to 1400 K in 9 ps and then to 100 K, and relaxed it. r²SCAN in VASP at 420 eV (PAW, Γ point, dipole correction) then relaxed it for up to 12 steps, towards 0.12 eV/Å. Atoms tagged 0 stayed where the potentials put them, and those tagged 2 moved as one body. A threshold shift is the vacuum step of a blank, which is the same stack with a layer of HfO₂, less this stack's. The learned potential is poor for open 4f shells, so it melted Y in place of Gd, and only the DFT relaxation tells the two apart. There Gd is trivalent, with its 4f electrons held in the core, so their levels are left out of the gap. The learned potential is poor for open 4f shells, so it melted Y in place of Sm, and only the DFT relaxation tells the two apart. There Sm is trivalent, with its 4f electrons held in the core, so their levels are left out of the gap. Our DFT code has no PAW file of Eu, Gd or Yb with 4f in the core, so VASP calculated these cells. The undoped ones are our DFT code's.", "check_against_measurements": "This method missed its check: for six elements, differences between mean shifts were 0.32 V off, where 0.25 was allowed and predicting no change gives 0.44. That supports a large change's direction, and not its size. The other quantities are unchecked. Measured with Gd alone, in other stacks: about −0.35 V from a cap of unknown dose, though +0.11 V without the gate's silicon overlayer (Caraveo-Frescas et al., Applied Physics Letters, 2012). No measured shift was compared for Sm.", "limits": "There is no silicon channel, gate metal or fixed charge, and the layer was put at the interface by hand. The potentials have no explicit long-range electrostatics. PET-MAD's energies favour large dipoles more than r²SCAN's do, so it probably exaggerates differences between layers. The slab's free faces can set its gap. The melt's height is fixed by an assumed volume for each oxide, which the added thickness mostly repeats.", "note": "This is one small glass. Its step scatters from glass to glass by 0.6 to 1.2 V, depending on the layer, so only the mean of many is a prediction. A state's shares are of its weight inside VASP's PAW spheres, and another division would give other shares.", "caution": "Some of these results are doubtful; see the notes after them.", "zero_of_the_shifts": "The blank only adds HfO₂ to HfO₂, which should shift nothing, yet its vacuum step lies 0.26 ± 0.05 V from that of the stack with no layer, for an unknown cause. So the zero of these shifts is unsure by about that much, and those from the blank were mostly more negative than the measured ones.", "threshold_shift_of_all_cells_V": {"mean": -0.564, "standard_error": 0.083, "cells": 127, "mean_from_the_stack_with_no_layer": -0.296}, "r2SCAN": {"vacuum_step_hafnia_less_silica_eV": -1.345, "slab_gap_eV": 4.107, "highest_filled_state_shares": {"Si": 0.0, "O": 0.97, "Hf": 0.0, "Sm": 0.0, "Gd": 0.02}, "lowest_empty_state_shares": {"Si": 0.0, "O": 0.14, "Hf": 0.86, "Sm": 0.0, "Gd": 0.0}, "threshold_shift_V": -0.737, "largest_force_left_eV_per_angstrom": 0.152, "dopants": {"Gd": {"effective_coordination_number": 4.85, "oxygen_bond_angstrom": 2.272, "share_of_its_oxygens_on_Si": 0.79, "share_of_its_oxygens_on_Hf": 0.21}, "Sm": {"effective_coordination_number": 5.99, "oxygen_bond_angstrom": 2.39, "share_of_its_oxygens_on_Si": 0.65, "share_of_its_oxygens_on_Hf": 0.55}}, "Si_O_Si_bridges": 38, "oxygens_on_one_Si": 20, "O_O_bonds": 0}, "structure_from_the_learned_potentials": {"cell_angstrom": [10.5, 10.5, 29.0], "elements": "Si Si Si O O Si O Si O O O O O Si O Si O Si O O O Si O O Si O O O O O Si Si Si O Si Si O Si O O O O Si O Si O O O O O Si Si O O O Si Si O O O Si O O Si O O O O O O O O Hf O O O Hf O O O O O O O O O O O Hf Hf O O O O Hf O Hf Hf Hf Hf Hf O O O O Hf O Hf O Hf Hf O O O O Hf O O Hf O Hf Hf Hf O O Hf Hf O Hf Hf O O O O Hf O O O O O O O O O Sm O O Sm O O O O O O Gd Gd Gd Sm Sm O O O Gd O", "tags": "10000010011110101010001000001111110011000001101000111111111011110110100012221221221222211111122111212121121212221121112221122111221221211122122111111111111111111111", "positions_angstrom": [[2.753, 5.558, 11.249], [4.351, 6.326, 8.726], [2.448, 8.462, 7.877], [2.838, 4.144, 6.037], [7.627, 9.33, 5.179], [5.653, 1.527, 7.626], [5.126, 0.831, 8.956], [7.677, 0.293, 5.874], [6.146, 0.677, 6.307], [6.228, 6.684, 14.777], [9.015, 9.22, 13.537], [3.87, 6.281, 10.276], [9.188, 1.783, 16.543], [7.079, 5.138, 5.979], [7.917, 1.44, 13.879], [1.261, 4.443, 6.287], [0.871, 2.106, 9.444], [0.442, 7.311, 6.228], [5.128, 9.282, 10.43], [1.574, 8.473, 6.494], [0.241, 3.421, 5.486], [9.214, 2.897, 5.802], [10.475, 4.019, 12.824], [8.537, 1.519, 5.143], [8.112, 7.9, 5.809], [5.745, 7.101, 8.568], [7.882, 7.853, 7.43], [10.353, 6.924, 7.679], [10.041, 4.341, 10.206], [0.403, 0.33, 11.406], [0.001, 8.216, 8.981], [0.021, 0.728, 9.902], [8.368, 7.137, 11.049], [9.64, 7.986, 10.4], [7.291, 6.694, 8.419], [4.309, 4.074, 6.716], [7.076, 7.902, 11.623], [7.83, 10.287, 13.753], [3.362, 9.729, 8.225], [4.557, 2.524, 7.028], [8.149, 4.062, 5.418], [8.451, 0.153, 7.291], [8.473, 1.536, 8.16], [10.479, 9.886, 8.868], [4.097, 10.281, 9.604], [7.405, 5.312, 7.571], [1.581, 8.079, 9.23], [3.285, 7.091, 7.791], [7.002, 2.208, 8.23], [9.685, 7.836, 5.375], [0.248, 2.361, 16.48], [9.403, 4.445, 11.72], [7.911, 6.273, 9.802], [2.138, 4.295, 10.353], [2.283, 9.399, 13.408], [3.58, 8.609, 14.051], [5.9, 9.036, 11.824], [8.966, 1.252, 9.676], [4.844, 8.642, 12.973], [4.376, 4.826, 8.15], [4.246, 2.372, 14.222], [3.552, 5.018, 12.586], [5.476, 3.522, 14.018], [0.873, 3.771, 9.433], [0.984, 4.418, 7.907], [3.082, 0.424, 10.61], [1.587, 6.506, 11.839], [9.368, 2.627, 7.4], [6.938, 10.047, 15.101], [7.318, 6.586, 5.245], [1.026, 5.926, 5.649], [5.529, 4.662, 5.79], [1.159, 9.833, 19.629], [3.83, 6.419, 22.035], [6.317, 1.173, 23.794], [3.83, 9.919, 22.036], [6.405, 2.793, 19.677], [6.36, 6.42, 21.837], [1.112, 6.415, 21.858], [8.37, 4.846, 16.327], [6.316, 4.67, 23.791], [3.518, 1.165, 23.854], [5.12, 1.236, 20.148], [8.757, 8.167, 23.857], [1.072, 4.666, 23.814], [6.317, 8.176, 23.787], [9.086, 2.912, 22.042], [0.132, 6.693, 14.39], [6.285, 10.127, 19.598], [4.683, 5.542, 14.283], [5.138, 8.196, 20.232], [2.949, 3.591, 18.846], [3.884, 4.889, 15.957], [6.359, 9.926, 21.833], [2.369, 6.416, 23.437], [7.49, 8.438, 19.361], [3.684, 8.047, 18.735], [1.18, 6.445, 19.744], [10.204, 1.164, 22.337], [1.48, 2.709, 19.749], [7.61, 9.917, 23.422], [2.382, 8.203, 20.234], [1.114, 9.917, 21.856], [5.485, 4.72, 20.038], [8.209, 5.994, 18.993], [2.368, 2.915, 23.437], [10.353, 8.029, 20.155], [10.201, 4.664, 22.34], [4.952, 9.574, 18.019], [7.61, 6.417, 23.424], [2.369, 9.916, 23.438], [9.086, 9.915, 22.04], [2.192, 9.144, 17.921], [10.47, 1.148, 20.227], [6.361, 2.915, 21.834], [4.28, 4.7, 17.912], [8.225, 7.852, 16.583], [7.174, 0.53, 17.854], [7.609, 2.913, 23.423], [3.517, 8.166, 23.854], [4.948, 4.669, 22.318], [9.381, 4.644, 17.929], [6.478, 6.582, 19.715], [1.114, 2.91, 21.855], [3.832, 2.918, 22.038], [9.151, 7.961, 18.331], [9.026, 1.236, 18.665], [2.856, 6.187, 18.634], [4.947, 8.17, 22.316], [4.949, 1.169, 22.317], [4.039, 9.244, 15.469], [1.073, 8.168, 23.814], [8.756, 4.663, 23.855], [9.952, 9.872, 18.372], [10.202, 8.167, 22.339], [0.319, 4.618, 20.114], [7.684, 1.071, 20.166], [1.371, 1.274, 16.213], [1.073, 1.168, 23.814], [8.759, 1.163, 23.856], [2.687, 2.769, 14.002], [9.087, 6.416, 22.045], [3.516, 4.668, 23.852], [2.32, 0.94, 19.187], [6.926, 1.752, 16.057], [4.541, 1.411, 12.923], [9.015, 6.127, 12.14], [8.536, 6.448, 14.936], [0.03, 6.418, 18.027], [0.409, 3.856, 15.912], [3.277, 7.03, 14.293], [8.234, 3.219, 18.893], [5.671, 3.205, 17.827], [0.183, 2.755, 18.161], [2.277, 0.981, 12.438], [0.466, 8.117, 12.821], [6.618, 2.219, 12.345], [1.389, 4.842, 14.156], [6.071, 8.47, 16.279], [7.966, 3.745, 11.796], [4.619, 1.653, 15.643], [5.322, 6.682, 18.017], [3.189, 0.399, 16.965], [6.823, 10.308, 12.347]]}, "structure_after_r2SCAN": {"cell_angstrom": [10.5, 10.5, 29.0], "elements": "Si Si Si O O Si O Si O O O O O Si O Si O Si O O O Si O O Si O O O O O Si Si Si O Si Si O Si O O O O Si O Si O O O O O Si Si O O O Si Si O O O Si O O Si O O O O O O O O Hf O O O Hf O O O O O O O O O O O Hf Hf O O O O Hf O Hf Hf Hf Hf Hf O O O O Hf O Hf O Hf Hf O O O O Hf O O Hf O Hf Hf Hf O O Hf Hf O Hf Hf O O O O Hf O O O O O O O O O Sm O O Sm O O O O O O Gd Gd Gd Sm Sm O O O Gd O", "tags": "10000010011110101010001000001111110011000001101000111111111011110110100012221221221222211111122111212121121212221121112221122111221221211122122111111111111111111111", "positions_angstrom": [[2.924, 5.28, 11.14], [4.351, 6.326, 8.726], [2.448, 8.462, 7.877], [2.838, 4.144, 6.037], [7.627, 9.33, 5.179], [5.653, 1.527, 7.626], [5.141, 0.844, 8.982], [7.677, 0.293, 5.874], [6.146, 0.677, 6.307], [6.508, 6.262, 14.373], [9.2, 9.041, 13.008], [3.868, 6.272, 10.255], [9.549, 1.105, 16.033], [7.079, 5.138, 5.979], [8.178, 1.275, 13.29], [1.261, 4.443, 6.287], [0.891, 2.007, 9.265], [0.442, 7.311, 6.228], [5.106, 9.157, 10.272], [1.574, 8.473, 6.494], [0.241, 3.421, 5.486], [9.214, 2.897, 5.802], [10.303, 3.971, 12.974], [8.537, 1.519, 5.143], [8.112, 7.9, 5.809], [5.745, 7.101, 8.568], [7.882, 7.853, 7.43], [10.353, 6.924, 7.679], [10.196, 4.19, 10.242], [0.432, 0.379, 11.36], [0.012, 8.198, 8.942], [0.044, 0.696, 9.851], [8.465, 7.068, 10.975], [9.716, 7.939, 10.36], [7.291, 6.694, 8.419], [4.309, 4.074, 6.716], [7.07, 7.679, 11.44], [8.058, 10.134, 13.245], [3.362, 9.729, 8.225], [4.557, 2.524, 7.028], [8.149, 4.062, 5.418], [8.451, 0.153, 7.291], [8.473, 1.536, 8.16], [10.459, 9.861, 8.822], [4.106, 10.251, 9.579], [7.405, 5.312, 7.571], [1.588, 8.079, 9.23], [3.285, 7.091, 7.791], [7.002, 2.208, 8.23], [9.685, 7.836, 5.375], [0.56, 1.767, 16.019], [9.454, 4.351, 11.674], [8.063, 6.21, 9.7], [2.312, 4.08, 10.19], [2.432, 8.983, 13.254], [3.75, 8.205, 13.844], [5.952, 8.85, 11.601], [8.962, 1.247, 9.682], [4.98, 8.369, 12.769], [4.376, 4.826, 8.15], [4.512, 2.068, 13.924], [3.906, 4.678, 12.291], [5.779, 3.181, 13.758], [0.965, 3.649, 9.363], [0.984, 4.418, 7.907], [3.048, 0.325, 10.57], [1.715, 6.03, 11.895], [9.368, 2.627, 7.4], [7.214, 9.886, 14.602], [7.318, 6.586, 5.245], [1.026, 5.926, 5.649], [5.529, 4.662, 5.79], [1.468, 9.154, 19.134], [4.169, 5.749, 21.521], [6.657, 0.503, 23.28], [4.17, 9.248, 21.523], [6.739, 2.129, 19.212], [6.699, 5.749, 21.324], [1.452, 5.745, 21.345], [8.453, 3.904, 15.97], [6.656, 4.0, 23.278], [3.857, 0.495, 23.341], [5.462, 0.589, 19.66], [9.096, 7.497, 23.344], [1.411, 3.996, 23.301], [6.656, 7.506, 23.274], [9.426, 2.242, 21.529], [0.32, 6.437, 14.351], [6.623, 9.466, 19.126], [4.968, 5.151, 13.972], [5.454, 7.521, 19.744], [3.198, 2.913, 18.311], [4.144, 4.42, 15.608], [6.698, 9.256, 21.32], [2.708, 5.746, 22.924], [7.793, 7.771, 18.819], [3.997, 7.415, 18.24], [1.48, 5.781, 19.244], [10.544, 0.494, 21.824], [1.771, 2.026, 19.277], [7.949, 9.247, 22.908], [2.692, 7.537, 19.728], [1.453, 9.247, 21.343], [5.782, 4.062, 19.584], [8.516, 5.325, 18.468], [2.708, 2.245, 22.924], [10.676, 7.364, 19.656], [10.541, 3.994, 21.826], [5.233, 9.0, 17.655], [7.949, 5.747, 22.911], [2.708, 9.246, 22.925], [9.426, 9.245, 21.527], [2.511, 8.549, 17.462], [10.767, 0.458, 19.734], [6.701, 2.245, 21.321], [4.559, 4.094, 17.513], [8.57, 7.186, 16.102], [7.485, -0.165, 17.342], [7.949, 2.243, 22.91], [3.856, 7.496, 23.34], [5.288, 3.999, 21.805], [9.702, 3.917, 17.472], [6.795, 5.935, 19.21], [1.453, 2.24, 21.342], [4.172, 2.248, 21.525], [9.473, 7.264, 17.823], [9.332, 0.5, 18.136], [3.148, 5.545, 18.172], [5.286, 7.5, 21.802], [5.289, 0.498, 21.804], [4.297, 8.83, 15.218], [1.412, 7.498, 23.301], [9.095, 3.993, 23.342], [10.277, 9.176, 17.865], [10.542, 7.496, 21.826], [0.597, 3.945, 19.598], [8.014, 0.397, 19.659], [1.723, 0.783, 15.567], [1.413, 0.498, 23.301], [9.099, 0.493, 23.343], [2.963, 2.547, 13.745], [9.426, 5.746, 21.532], [3.855, 3.998, 23.339], [2.636, 0.286, 18.793], [7.279, 1.657, 15.622], [4.756, 1.15, 12.599], [9.169, 6.061, 12.034], [8.731, 5.567, 14.497], [0.334, 5.728, 17.545], [0.6, 3.372, 15.716], [3.504, 6.61, 14.075], [8.555, 2.494, 18.381], [5.971, 2.618, 17.418], [0.498, 1.982, 17.71], [2.325, 0.666, 12.506], [0.563, 7.79, 12.734], [6.754, 1.998, 11.793], [1.701, 4.676, 14.052], [6.549, 8.233, 15.841], [7.955, 3.795, 11.676], [4.857, 1.282, 15.3], [5.607, 6.014, 17.592], [3.544, -0.05, 16.638], [6.956, 10.106, 11.933]]}, "notes_on_the_results": {"known_limit": "Where our DFT code holds a lanthanide's 4f shell in the core, it uses pslibrary's PAW files with an added f projector. That projector was set by agreement with VASP, so a repeat in VASP isn't wholly independent. "}, "run_times": ["melt and quench of 2 cells with the learned potential PET-MAD, 64 runs (164 atoms): 3,923 to 6,856 s each on 4 vCPUs (AMD EPYC).", "r²SCAN relaxation in VASP, 127 runs (164 atoms): 1,276 to 7,498 s each on 16 vCPUs (AMD EPYC, Intel Xeon).", "HSE06 single point in VASP, 4 runs (164 atoms): 1,474 to 2,266 s each on 16 vCPUs (AMD EPYC)."]}